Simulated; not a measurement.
{"material": "amorphous SiO₂/largely crystalline HfO₂ with an oxide layer of 75% Sr and 25% Nd", "family": "dipole layers between amorphous silica and largely crystalline hafnia", "design": {"dopant": "Nd", "codopant": "Sr", "share": 75}, "added_cations_1e14_per_cm2": {"Nd": 1.81, "Sr": 5.44}, "method": "Learned potentials made this structure. NEP89 quenched the two films, and PET-MAD relaxed them, and then, with every mass set to 25 u, melted the middle of the stack at 5000 K, held it at 3200 K for 4.5 ps, cooled it to 1400 K in 9 ps and then to 100 K, and relaxed it. r²SCAN in our DFT code at 500 eV (PAW, Γ point, dipole correction) then relaxed it for up to 12 steps, towards 0.12 eV/Å. Atoms tagged 0 stayed where the potentials put them, and those tagged 2 moved as one body. The undoped stacks' and crystalline oxides' values were calculated beforehand in our DFT code, with the same PAW files. A threshold shift is the vacuum step of a blank, which is the same stack with a layer of HfO₂, less this stack's. The learned potential is poor for open 4f shells, so it melted La in place of Nd, and only the DFT relaxation tells the two apart. There Nd is trivalent, with its 4f electrons held in the core, so their levels are left out of the gap.", "check_against_measurements": "This method missed its check: for six elements, differences between mean shifts were 0.32 V off, where 0.25 was allowed and predicting no change gives 0.44. That supports a large change's direction, and not its size. The other quantities are unchecked. No measured shift was compared for Nd. Measured with Sr alone, in other stacks: the most negative of five caps of unknown dose (Kirsch et al., Applied Physics Letters, 2008), whose shifts were 0.25 to 0.6 V in size (Sivasubramani et al., VLSI Symposium 2007).", "limits": "There is no silicon channel, gate metal or fixed charge, and the layer was put at the interface by hand. The potentials have no explicit long-range electrostatics. PET-MAD's energies favour large dipoles more than r²SCAN's do, so it probably exaggerates differences between layers. The slab's free faces can set its gap. The melt's height is fixed by an assumed volume for each oxide, which the added thickness mostly repeats.", "note": "This is one small glass. Its step scatters from glass to glass by 0.6 to 1.2 V, depending on the layer, so only the mean of many is a prediction. A state's shares are as our DFT code divides it among the atoms, and another division would give other shares.", "caution": "Some of these results are doubtful; see the notes after them.", "zero_of_the_shifts": "The blank only adds HfO₂ to HfO₂, which should shift nothing, yet its vacuum step lies 0.26 ± 0.05 V from that of the stack with no layer, for an unknown cause. So the zero of these shifts is unsure by about that much, and those from the blank were mostly more negative than the measured ones.", "threshold_shift_of_all_cells_V": {"mean": -0.955, "standard_error": 0.083, "cells": 128, "mean_from_the_stack_with_no_layer": -0.69}, "r2SCAN": {"vacuum_step_hafnia_less_silica_eV": -0.596, "slab_gap_eV": 3.725, "highest_filled_state_shares": {"O": 0.95, "Si": 0.01, "Hf": 0.01, "Sr": 0.02, "Nd": 0.01}, "lowest_empty_state_shares": {"O": 0.39, "Si": 0.0, "Hf": 0.61, "Sr": 0.0, "Nd": 0.0}, "threshold_shift_V": -0.997, "largest_force_left_eV_per_angstrom": 0.081, "dopants": {"Nd": {"effective_coordination_number": 5.94, "oxygen_bond_angstrom": 2.433, "share_of_its_oxygens_on_Si": 0.36, "share_of_its_oxygens_on_Hf": 0.71}, "Sr": {"effective_coordination_number": 5.29, "oxygen_bond_angstrom": 2.549, "share_of_its_oxygens_on_Si": 0.7, "share_of_its_oxygens_on_Hf": 0.56}}, "Si_O_Si_bridges": 39, "oxygens_on_one_Si": 18, "O_O_bonds": 0}, "structure_from_the_learned_potentials": {"cell_angstrom": [10.5, 10.5, 29.0], "elements": "O O O Si O O Si O O Si Si Si O O Si Si O Si O Si O Si Si Si O O Si O Si O O O Si Si O O Si O O Si O O Si O O O O O O O O O O Si O Si Si O O Si O O O O O O O O Si O O O O O O O Hf Hf Hf Hf Hf Hf O Hf O Hf O O O O Hf O Hf O O O Hf O O Hf O O O O O O Hf Hf O O O O Hf Hf O O O O O O O O O O Hf O O O O O Hf Hf Hf Hf O Hf O Hf O O O O O Hf O O O Sr O O Nd O Nd Sr O O Sr Sr Sr Sr O", "tags": "10010000100000111011110111110010001010000100001011110011000110000111010121122221211111121222112222112211111121212121211121222121221122221212122111111111111111111", "positions_angstrom": [[0.58, 1.225, 13.747], [1.394, 6.51, 7.371], [8.62, 4.161, 5.114], [1.922, 5.27, 15.611], [8.257, 10.079, 8.653], [5.277, 7.773, 5.585], [3.845, 8.242, 6.153], [9.301, 0.424, 6.552], [5.374, 8.644, 9.717], [4.896, 7.31, 8.864], [1.675, 0.043, 8.739], [8.517, 4.153, 8.242], [9.757, 8.275, 7.285], [2.667, 0.768, 7.702], [8.445, 10.409, 10.254], [7.701, 2.869, 10.48], [4.083, 2.11, 9.855], [6.628, 7.547, 6.439], [4.426, 6.312, 10.044], [3.117, 1.555, 11.041], [4.302, 5.563, 12.594], [7.714, 8.723, 16.851], [4.367, 3.67, 6.156], [6.472, 8.467, 10.879], [9.638, 9.371, 10.799], [2.757, 4.494, 14.412], [9.44, 7.676, 10.749], [9.907, 6.886, 12.04], [2.022, 5.938, 5.988], [6.277, 7.185, 8.006], [6.674, 7.458, 16.898], [3.202, 4.806, 6.022], [3.911, 0.792, 6.692], [8.727, 9.536, 7.203], [6.562, 2.481, 9.394], [3.847, 7.892, 7.757], [9.897, 2.35, 13.893], [3.892, 2.138, 5.734], [4.679, 3.568, 7.746], [0.535, 7.675, 8.092], [0.061, 2.708, 6.282], [5.031, 3.378, 13.815], [7.195, 4.681, 5.784], [7.486, 8.92, 6.372], [1.434, 8.998, 8.335], [0.747, 5.16, 5.272], [7.113, 3.256, 11.899], [3.81, 9.864, 5.911], [10.38, 7.154, 9.498], [8.604, 1.465, 10.647], [10.302, 6.044, 17.6], [2.274, 2.753, 11.678], [7.202, 4.192, 7.322], [10.064, 4.243, 5.933], [7.797, 7.534, 10.55], [4.208, 6.884, 11.648], [5.148, 2.332, 8.674], [7.341, 6.294, 5.723], [0.371, 0.977, 8.538], [4.401, 4.807, 14.035], [2.185, 0.307, 10.274], [2.702, 7.331, 5.399], [9.688, 4.899, 7.385], [8.979, 2.593, 8.358], [5.714, 4.137, 5.306], [2.792, 7.549, 11.819], [8.446, 1.582, 13.964], [8.331, 4.327, 9.858], [9.943, 1.676, 7.407], [5.056, 5.681, 15.222], [5.21, 1.019, 7.688], [3.892, 0.784, 12.252], [9.949, 0.784, 23.886], [0.847, 9.023, 14.707], [10.125, 3.415, 18.22], [1.199, 3.178, 21.87], [2.952, 4.595, 22.352], [1.199, 1.932, 23.458], [8.205, 7.177, 23.461], [4.602, 6.69, 20.032], [6.451, 4.596, 22.351], [8.432, 3.35, 19.525], [2.41, 6.793, 15.63], [8.394, 0.119, 19.65], [1.994, 4.55, 17.038], [6.355, 5.264, 16.808], [1.386, 8.551, 17.426], [8.211, 8.426, 21.879], [6.388, 4.032, 20.144], [1.201, 5.705, 22.071], [9.952, 9.841, 22.364], [1.203, 8.427, 21.878], [1.151, 1.538, 19.847], [3.275, 5.036, 20.187], [9.955, 8.473, 23.841], [2.951, 8.475, 23.834], [8.2, 1.93, 23.456], [2.949, 3.228, 23.827], [3.649, 8.282, 19.266], [1.103, 4.906, 18.893], [9.95, 3.226, 23.832], [4.7, 0.457, 22.068], [10.036, 9.477, 20.265], [7.682, 1.621, 18.481], [6.51, 10.095, 20.268], [4.841, 5.695, 18.27], [4.614, 10.21, 19.558], [0.47, 7.622, 15.954], [4.702, 5.709, 22.063], [5.59, 3.382, 17.325], [6.448, 3.226, 23.822], [7.948, 4.83, 18.095], [2.949, 9.843, 22.36], [5.918, 1.189, 17.073], [2.956, 6.032, 23.88], [0.349, 5.514, 15.125], [8.203, 0.453, 22.072], [1.129, 6.848, 19.575], [9.635, 1.714, 20.22], [6.484, 6.98, 20.117], [2.95, 0.787, 23.883], [4.957, 10.005, 17.66], [1.198, 0.455, 22.073], [4.698, 3.183, 21.868], [6.45, 9.844, 22.36], [2.272, 3.016, 19.226], [6.452, 6.033, 23.879], [8.283, 9.012, 18.39], [8.206, 3.178, 21.87], [8.203, 5.706, 22.068], [9.529, 4.464, 16.538], [4.611, 3.633, 19.19], [4.699, 1.933, 23.452], [4.704, 7.179, 23.458], [9.951, 6.031, 23.884], [9.952, 4.592, 22.356], [4.78, 1.619, 19.0], [1.202, 7.178, 23.462], [10.116, 2.826, 15.493], [6.453, 8.475, 23.832], [2.662, 10.4, 20.236], [4.702, 8.431, 21.876], [6.448, 0.786, 23.88], [1.386, 8.791, 19.356], [7.283, 10.224, 16.364], [7.106, 9.954, 11.153], [5.091, 1.198, 15.335], [1.318, 4.942, 12.1], [9.843, 4.761, 20.26], [5.613, 7.725, 12.053], [6.276, 1.477, 13.285], [9.046, 8.306, 16.029], [8.659, 6.917, 19.671], [10.111, 0.309, 16.02], [7.854, 4.879, 15.476], [0.754, 0.372, 18.386], [2.886, 1.969, 14.152], [4.137, 7.908, 16.74], [8.142, 5.217, 13.005], [1.336, 9.471, 12.464], [9.959, 3.66, 12.942]]}, "structure_after_r2SCAN": {"cell_angstrom": [10.5, 10.5, 29.0], "elements": "O O O Si O O Si O O Si Si Si O O Si Si O Si O Si O Si Si Si O O Si O Si O O O Si Si O O Si O O Si O O Si O O O O O O O O O O Si O Si Si O O Si O O O O O O O O Si O O O O O O O Hf Hf Hf Hf Hf Hf O Hf O Hf O O O O Hf O Hf O O O Hf O O Hf O O O O O O Hf Hf O O O O Hf Hf O O O O O O O O O O Hf O O O O O Hf Hf Hf Hf O Hf O Hf O O O O O Hf O O O Sr O O Nd O Nd Sr O O Sr Sr Sr Sr O", "tags": "10010000100000111011110111110010001010000100001011110011000110000111010121122221211111121222112222112211111121212121211121222121221122221212122111111111111111111", "positions_angstrom": [[0.551, 1.022, 13.424], [1.394, 6.51, 7.371], [8.62, 4.161, 5.114], [1.9, 5.076, 15.338], [8.257, 10.079, 8.653], [5.277, 7.773, 5.585], [3.845, 8.242, 6.153], [9.301, 0.424, 6.552], [5.353, 8.633, 9.731], [4.896, 7.31, 8.864], [1.675, 0.043, 8.739], [8.517, 4.153, 8.242], [9.757, 8.275, 7.285], [2.667, 0.768, 7.702], [8.432, 10.368, 10.259], [7.7, 2.834, 10.461], [4.083, 2.092, 9.837], [6.628, 7.547, 6.439], [4.455, 6.249, 9.979], [3.151, 1.48, 11.019], [4.375, 5.359, 12.43], [7.72, 8.393, 16.583], [4.367, 3.67, 6.156], [6.455, 8.414, 10.883], [9.62, 9.32, 10.774], [2.733, 4.266, 14.175], [9.416, 7.632, 10.721], [9.884, 6.837, 12.004], [2.022, 5.938, 5.988], [6.277, 7.185, 8.006], [6.664, 7.147, 16.629], [3.202, 4.806, 6.022], [3.911, 0.792, 6.692], [8.727, 9.536, 7.203], [6.579, 2.465, 9.352], [3.847, 7.892, 7.757], [9.871, 2.137, 13.605], [3.892, 2.138, 5.734], [4.679, 3.568, 7.746], [0.535, 7.675, 8.092], [0.061, 2.708, 6.282], [4.967, 3.123, 13.681], [7.195, 4.681, 5.784], [7.486, 8.92, 6.372], [1.434, 8.998, 8.335], [0.747, 5.16, 5.272], [7.048, 3.185, 11.855], [3.81, 9.864, 5.911], [10.371, 7.124, 9.476], [8.59, 1.425, 10.622], [10.266, 5.803, 17.347], [2.306, 2.654, 11.674], [7.202, 4.192, 7.322], [10.064, 4.243, 5.933], [7.777, 7.5, 10.506], [4.222, 6.736, 11.595], [5.148, 2.332, 8.674], [7.341, 6.294, 5.723], [0.371, 0.977, 8.538], [4.38, 4.567, 13.847], [2.202, 0.26, 10.257], [2.702, 7.331, 5.399], [9.688, 4.899, 7.385], [8.979, 2.593, 8.358], [5.714, 4.137, 5.306], [2.798, 7.372, 11.784], [8.436, 1.343, 13.75], [8.324, 4.313, 9.858], [9.943, 1.676, 7.407], [5.029, 5.434, 15.038], [5.21, 1.019, 7.688], [3.968, 0.666, 12.159], [9.945, 0.464, 23.574], [0.844, 8.914, 14.569], [10.149, 3.129, 17.931], [1.196, 2.858, 21.558], [2.948, 4.275, 22.039], [1.196, 1.612, 23.146], [8.201, 6.857, 23.149], [4.619, 6.373, 19.758], [6.448, 4.276, 22.038], [8.419, 3.032, 19.246], [2.386, 6.596, 15.24], [8.414, -0.211, 19.33], [2.007, 4.4, 16.785], [6.346, 4.961, 16.586], [1.455, 8.208, 17.191], [8.207, 8.106, 21.566], [6.371, 3.696, 19.849], [1.197, 5.385, 21.758], [9.948, 9.521, 22.052], [1.199, 8.107, 21.565], [1.135, 1.223, 19.504], [3.221, 4.737, 19.893], [9.951, 8.153, 23.528], [2.947, 8.155, 23.522], [8.197, 1.61, 23.144], [2.945, 2.907, 23.514], [3.637, 7.958, 19.006], [1.102, 4.64, 18.648], [9.946, 2.906, 23.519], [4.696, 0.137, 21.755], [10.047, 9.173, 19.964], [7.709, 1.317, 18.172], [6.52, 9.784, 19.945], [4.819, 5.377, 18.0], [4.61, 9.887, 19.268], [0.472, 7.421, 15.692], [4.699, 5.389, 21.75], [5.592, 3.071, 17.065], [6.444, 2.906, 23.51], [7.953, 4.556, 17.86], [2.945, 9.523, 22.048], [5.926, 0.876, 16.835], [2.952, 5.712, 23.567], [0.323, 5.289, 14.862], [8.199, 0.133, 21.759], [1.048, 6.556, 19.341], [9.626, 1.399, 19.926], [6.488, 6.643, 19.822], [2.946, 0.467, 23.57], [4.927, 9.688, 17.376], [1.195, 0.135, 21.761], [4.694, 2.863, 21.555], [6.446, 9.524, 22.047], [2.303, 2.685, 18.895], [6.448, 5.713, 23.566], [8.33, 8.629, 18.113], [8.203, 2.857, 21.557], [8.199, 5.386, 21.755], [9.527, 4.215, 16.29], [4.569, 3.304, 18.901], [4.695, 1.612, 23.14], [4.7, 6.859, 23.145], [9.948, 5.711, 23.571], [9.948, 4.272, 22.043], [4.793, 1.298, 18.724], [1.199, 6.858, 23.15], [10.152, 2.622, 15.194], [6.45, 8.155, 23.519], [2.644, 10.117, 19.907], [4.698, 8.111, 21.563], [6.444, 0.466, 23.568], [1.389, 8.472, 19.099], [7.294, 9.909, 16.145], [7.094, 9.903, 11.166], [5.122, 0.903, 15.097], [1.264, 4.792, 12.007], [9.832, 4.461, 19.962], [5.602, 7.62, 12.024], [6.239, 1.324, 13.106], [9.014, 7.996, 15.694], [8.682, 6.573, 19.364], [9.932, 0.113, 15.705], [7.836, 4.586, 15.246], [0.684, 0.079, 18.051], [2.855, 1.74, 14.11], [4.125, 7.587, 16.475], [8.135, 5.12, 12.884], [1.339, 9.322, 12.338], [9.875, 3.456, 12.658]]}, "notes_on_the_results": {"known_limit": "Where our DFT code holds a lanthanide's 4f shell in the core, it uses pslibrary's PAW files with an added f projector. That projector was set by agreement with VASP, so a repeat in VASP isn't wholly independent. "}, "run_times": ["melt and quench of 2 cells with the learned potential PET-MAD, 64 runs (161 atoms): 1,930 to 5,712 s each on 4 vCPUs (AMD EPYC, Intel Xeon).", "r²SCAN relaxation in our DFT code, 128 runs (161 atoms): 146 to 1,354 s each on 16 vCPUs (AMD EPYC, Intel Xeon).", "HSE06 single point in our DFT code, 4 runs (161 atoms): 535 to 1,103 s each on 16 vCPUs (AMD EPYC, Intel Xeon)."]}